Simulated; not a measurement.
{"formula": "La3PtAg2", "space_group": "Cmmm", "property": "Bader charges", "method": {"name": "r²SCAN, with Bader's analysis of the density", "program": "our DFT code", "known_error": "In our tests on over 100 crystals, our DFT code's and VASP's mean charges of an element differed by 0.01 e in the median, and by about 0.3 e at most, in perchlorates, where our DFT code's match a calculation with all the electrons."}, "notes": ["Sites are numbered by element in the order of the structure's list, and are given only where an element's atoms differ by 0.05 e or more.", "A Bader charge is not an oxidation state: in a salt it's usually smaller, and in an alloy it also counts how the atoms share the space.", "Our own script averages the atoms' charges, and gives any maximum of the density on a bond between two like atoms of a non-metal or metalloid to those atoms.", "Electrons between the atoms, as in an electride, count as an atom's unless the density has a maximum there.", "The values leave out spin–orbit coupling."], "values": {"mean_charges_e": {"La": 1.37, "Pt": -1.86, "Ag": -1.12}, "charges_of_unlike_sites_e": {"Ag1": -1.0, "Ag2": -1.2, "Ag3": -1.13}, "mean_basin_volumes_Å3": {"La": 23.4, "Pt": 30.6, "Ag": 29.0}}, "structure": {"cell": {"a": 5.228, "b": 15.969, "c": 7.608}, "sites": [["La", "4k", 0, 0, 0.2454], ["La", "8n", 0, 0.3245, 0.2283], ["Pt", "4i", 0, 0.1481, 0], ["Ag", "2b", 0.5, 0, 0], ["Ag", "2c", 0.5, 0, 0.5], ["Ag", "4j", 0, 0.1675, 0.5]], "relaxed_in": "r²SCAN", "starting_structure": "a calculated one from the Alexandria database"}, "ground_state": {"method": "r²SCAN", "program": "our DFT code", "energy_above_hull_meV_per_atom": 44, "magnetic_order": "none"}, "run_times": {"this_property": ["Our DFT code, r²SCAN single point with Bader charges (12 atoms, 320 k-points): 19 s on 16 vCPUs (AMD EPYC)."]}}